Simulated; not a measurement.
{"material": "Sr₀.₅Pb₀.₅SnO₃/KNbO₃ on Sr₀.₅Pb₀.₅HfO₃(001)", "family": "junctions of perovskite oxides", "design": {"substrate": "Sr0.5Pb0.5HfO3", "face": "001", "first": "Sr0.5Pb0.5SnO3", "second": "KNbO3"}, "junction": "Sr₀.₅Pb₀.₅SnO₃/KNbO₃ on Sr₀.₅Pb₀.₅HfO₃(001)", "structure": "perovskite", "substrate": "Sr₀.₅Pb₀.₅HfO₃", "face": "(001)", "method": {"program": "dft", "version": "0.2.0 for most permittivities and relaxations of superlattices", "settings": "PAW at 520 eV. Each layer is relaxed in r²SCAN as a strained bulk crystal. Its band edges are those of a dielectric-dependent hybrid, which is PBE0 with its share of exact exchange set once to the inverse of the layer's electronic permittivity in r²SCAN. r²SCAN adds the shifts from a finer k-mesh and from spin–orbit coupling. The potentials at the atoms of an r²SCAN superlattice line up the two layers, whose middles are held while the interfaces relax, and the barriers are the mean of its two interfaces'."}, "check_against_measurements": {"summary": "The barrier for holes was compared with five measured junctions (Schafranek et al., 2011; Treske et al., 2015; Baniecki et al., 2017; Kim et al., 2019; Hoffmann et al., 2026), which are too few for a verdict. Two of the five are photoemission values that their authors think 0.3 and 0.4 eV too small, and two more junctions were left out since laboratories disagree. Its mean error was 0.58 eV in a value, more than the measured values' mean size of 0.34 eV, and 0.43 eV in a change between two junctions, which beats predicting no change (0.73 eV) only through one of the five. Two barriers calculated as 1.1 eV were measured as 0.16 and 0.30 eV, and one calculated as −0.54 eV as 0.15 eV. HSE06, which hadn't been chosen beforehand, did better on the same five, with 0.37 eV in a value and 0.16 eV in a change. The barrier for electrons did worse than predicting no change, with a mean error of 1.2 eV on six junctions, whose values were derived from valence offsets and gaps, or from tunnelling fits that their authors call underestimates (Kim et al., 2017 and 2019; Cho et al., 2021). Alloys and the gaps are unchecked.", "properties": {"barrier for holes": {"bar": "missed, with too few cases, an error in a change of 0.43 eV, against a bar of 0.35 and 0.73 for predicting no change, and an error in a value of 0.58 eV, against a bar of 0.17", "least_change_taken_as_resolved": "0.75 eV"}}, "failed": {"barrier for electrons": "an error in a change of 0.83 eV, against a bar of 0.13 and 0.27 for predicting no change"}}, "warnings": "An alloy is one small ordered cell, the interfaces are undoped, and the atoms don't vibrate. Whether a layer could be grown, or would relax its strain, separate or take another structure, is untested. Each bulk layer keeps a centre of inversion, so a ferroelectric is calculated unpolarised. The superlattice's free planes can polarise. In five junctions with a titanate, barring their moves in the plane changed the r²SCAN line-up by up to 0.05 eV. Relaxed in the DFT code's r²SCAN, eleven alloys' lattice constants lay from 0.1% below to 0.8% above the interpolated ones, so an alloy's strains can be out by that much. Two B cations in equal amounts are in rock-salt order, whose gap may be far from a random alloy's. The layers share an AO plane at one interface and a BO₂ plane at the other, and the barriers are the mean of the two. Those planes leave no charge even where the cations' valences differ, so any electron gas is left out.", "definitions": "The barrier for electrons is the second layer's conduction edge less the first's, and that for holes is the first's valence edge less the second's. Of the four methods, the last is the result, and the only one that the check against measurements speaks of. The substrate only sets the lattice in the plane. Strain is positive under tension, against a lattice that in an alloy is interpolated linearly between calculated ones.", "barriers_from_the_first_layer_into_the_second_eV": {"r²SCAN": {"electrons": -0.622, "holes": 0.27}, "HSE06": {"electrons": -0.552, "holes": 0.383}, "dielectric-dependent hybrid": {"electrons": -0.617, "holes": 0.137}, "that hybrid with spin–orbit coupling": {"electrons": -0.639, "holes": 0.138}}, "calculated_alignment": "staggered (type II)", "layers": [{"material": "Sr₀.₅Pb₀.₅SnO₃", "is_an_ordered_model_of_an_alloy": true, "strains_along_the_cell_vectors_in_the_plane_percent": [0.98, 0.98], "principal_strains_in_the_plane_percent": [0.98, 0.98], "strain_along_the_growth_percent": -0.91, "mean_bonds_A": {"Sn–O": 2.071}, "mean_B_O_B_angles_degrees": {"in the plane": 160.2, "across the plane": 157.2}, "electronic_permittivity_r2scan": 4.75, "share_of_exact_exchange": 0.211, "orbitals_of_the_edges_r2scan": {"valence": {"O 2p": 0.759, "Sn 5p": 0.008, "Pb 6s": 0.224}, "conduction": {"O 2s": 0.146, "O 2p": 0.266, "Sn 5s": 0.53, "Sr 5s": 0.016, "Pb 6s": 0.039}}, "gap_eV": {"r²SCAN": 2.138, "HSE06": 2.818, "dielectric-dependent hybrid": 3.211, "that hybrid with spin–orbit coupling": 3.198}, "structure_before_relaxing_A": {"symbols": ["O", "O", "O", "O", "O", "O", "O", "O", "O", "O", "O", "O", "Sn", "Sn", "Sn", "Sn", "Sr", "Pb", "Sr", "Pb"], "cell": [[5.797, 0.0, 0.0], [0.0, 5.797, 0.0], [0.0, 0.0, 8.07185]], "positions": [[1.304325, 1.594175, -0.201796], [4.202825, 1.304325, 0.201796], [1.594175, 4.492675, -0.201796], [4.492675, 4.202825, 0.201796], [0.28985, 0.0, 2.017963], [2.60865, 2.8985, 2.017963], [1.304325, 1.594175, 4.237721], [4.202825, 1.304325, 3.834129], [1.594175, 4.492675, 4.237721], [4.492675, 4.202825, 3.834129], [-0.28985, 0.0, 6.053888], [3.18835, 2.8985, 6.053888], [0.0, 0.0, 0.0], [2.8985, 2.8985, 0.0], [0.0, 0.0, 4.035925], [2.8985, 2.8985, 4.035925], [2.8985, 0.0, 2.017963], [0.0, 2.8985, 2.017963], [2.8985, 0.0, 6.053888], [0.0, 2.8985, 6.053888]]}, "structure_after_relaxing_A": {"symbols": ["O", "O", "O", "O", "O", "O", "O", "O", "O", "O", "O", "O", "Sn", "Sn", "Sn", "Sn", "Sr", "Pb", "Sr", "Pb"], "cell": [[5.797, 0.0, 0.0], [0.0, 5.797, 0.0], [0.0, 0.0, 8.044922]], "positions": [[1.340638, 1.557262, 7.721675], [4.195514, 1.300867, 0.28872], [1.601486, 4.496133, 7.756203], [4.456362, 4.239738, 0.323248], [0.410268, 0.053004, 2.011231], [2.504525, 2.957294, 2.011231], [1.340638, 1.557262, 4.345709], [4.195514, 1.300867, 3.733742], [1.601486, 4.496133, 4.311181], [4.456362, 4.239738, 3.699213], [5.386732, -0.053004, 6.033692], [3.292475, 2.839706, 6.033692], [-0.0, -0.0, 0.0], [2.8985, 2.8985, 0.0], [-0.0, -0.0, 4.022461], [2.8985, 2.8985, 4.022461], [2.921634, -0.119744, 2.011231], [-0.079887, 2.815745, 2.011231], [2.875366, 0.119744, 6.033692], [0.079887, 2.981255, 6.033692]]}}, {"material": "KNbO₃", "is_an_ordered_model_of_an_alloy": false, "strains_along_the_cell_vectors_in_the_plane_percent": [2.57, 2.57], "principal_strains_in_the_plane_percent": [2.57, 2.57], "strain_along_the_growth_percent": -0.91, "mean_bonds_A": {"Nb–O": 2.026}, "mean_B_O_B_angles_degrees": {"in the plane": 180.0, "across the plane": 180.0}, "electronic_permittivity_r2scan": 5.89, "share_of_exact_exchange": 0.17, "orbitals_of_the_edges_r2scan": {"valence": {"O 2p": 1.0}, "conduction": {"Nb 4d": 1.0}}, "gap_eV": {"r²SCAN": 1.786, "HSE06": 2.648, "dielectric-dependent hybrid": 2.731, "that hybrid with spin–orbit coupling": 2.697}, "structure_before_relaxing_A": {"symbols": ["O", "O", "O", "O", "O", "O", "O", "O", "O", "O", "O", "O", "Nb", "Nb", "Nb", "Nb", "K", "K", "K", "K"], "cell": [[5.797, 0.0, 0.0], [0.0, 5.797, 0.0], [0.0, 0.0, 7.871451]], "positions": [[1.304325, 1.594175, -0.196814], [4.202825, 1.304325, 0.196814], [1.594175, 4.492675, -0.196814], [4.492675, 4.202825, 0.196814], [0.289809, 0.0, 1.967863], [2.608691, 2.8985, 1.967863], [1.304325, 1.594175, 4.13254], [4.202825, 1.304325, 3.738911], [1.594175, 4.492675, 4.13254], [4.492675, 4.202825, 3.738911], [-0.289809, 0.0, 5.903588], [3.188309, 2.8985, 5.903588], [0.0, 0.0, 0.0], [2.8985, 2.8985, 0.0], [0.0, 0.0, 3.935725], [2.8985, 2.8985, 3.935725], [2.8985, 0.0, 1.967863], [0.0, 2.8985, 1.967863], [2.8985, 0.0, 5.903588], [0.0, 2.8985, 5.903588]]}, "structure_after_relaxing_A": {"symbols": ["O", "O", "O", "O", "O", "O", "O", "O", "O", "O", "O", "O", "Nb", "Nb", "Nb", "Nb", "K", "K", "K", "K"], "cell": [[5.797, 0.0, 0.0], [0.0, 5.797, 0.0], [0.0, 0.0, 7.919434]], "positions": [[1.449253, 1.449247, 7.919443], [4.347753, 1.449253, -9e-06], [1.449247, 4.347747, 7.919443], [4.347747, 4.347753, -9e-06], [-6e-06, -5.5e-05, 1.979859], [2.898506, 2.898445, 1.979859], [1.449253, 1.449247, 3.959709], [4.347753, 1.449253, 3.959726], [1.449247, 4.347747, 3.959709], [4.347747, 4.347753, 3.959726], [5.797006, 5.5e-05, 5.939576], [2.898494, 2.898555, 5.939576], [0.0, 0.0, 0.0], [2.8985, 2.8985, 0.0], [0.0, 0.0, 3.959717], [2.8985, 2.8985, 3.959717], [2.898486, -7.6e-05, 1.979859], [1.4e-05, 2.898424, 1.979859], [2.898514, 7.6e-05, 5.939576], [-1.4e-05, 2.898576, 5.939576]]}}], "superlattice": {"thicknesses_A": {"KNbO₃": 21.8, "Sr₀.₅Pb₀.₅SnO₃": 26.1}, "atoms_held": [1, 3, 6, 8, 11, 14, 17, 20, 23, 26, 29, 31, 34, 36, 39, 42, 45, 48, 51, 53, 56, 59, 63, 66, 70, 73, 76, 79, 82, 85, 89, 92, 95, 98, 102, 105, 108, 111, 115, 118], "structure_before_relaxing_A": {"symbols": ["O", "O", "O", "O", "O", "O", "O", "O", "O", "O", "O", "O", "O", "O", "O", "O", "O", "O", "O", "O", "O", "O", "O", "O", "O", "O", "O", "O", "O", "O", "O", "O", "O", "Nb", "Nb", "Nb", "Nb", "Nb", "Nb", "Nb", "Nb", "Nb", "Nb", "Nb", "K", "K", "K", "K", "K", "K", "K", "K", "K", "K", "K", "O", "O", "O", "O", "O", "O", "O", "O", "O", "O", "O", "O", "O", "O", "O", "O", "O", "O", "O", "O", "O", "O", "O", "O", "O", "O", "O", "O", "O", "O", "O", "O", "O", "O", "O", "O", "O", "O", "O", "Sn", "Sn", "Sn", "Sn", "Sn", "Sn", "Sn", "Sn", "Sn", "Sn", "Sn", "Sn", "Sn", "Sr", "Sr", "Sr", "Pb", "Pb", "Pb", "Sr", "Sr", "Sr", "Sr", "Pb", "Pb", "Pb"], "cell": [[5.797, 0.0, 0.0], [0.0, 5.797, 0.0], [0.0, 0.0, 47.92444]], "positions": [[1.449253, 1.449247, 9e-06], [1.449253, 1.449247, 7.919443], [1.449253, 1.449247, 15.838877], [4.347753, 1.449253, 7.919425], [4.347753, 1.449253, 15.838859], [1.449247, 4.347747, 9e-06], [1.449247, 4.347747, 7.919443], [1.449247, 4.347747, 15.838877], [4.347747, 4.347753, 7.919425], [4.347747, 4.347753, 15.838859], [5.796994, 5.796945, 1.979859], [5.796994, 5.796945, 9.899293], [5.796994, 5.796945, 17.818727], [2.898506, 2.898445, 1.979859], [2.898506, 2.898445, 9.899293], [2.898506, 2.898445, 17.818727], [1.449253, 1.449247, 3.959709], [1.449253, 1.449247, 11.879143], [1.449253, 1.449247, 19.798577], [4.347753, 1.449253, 3.959726], [4.347753, 1.449253, 11.87916], [4.347753, 1.449253, 19.798594], [1.449247, 4.347747, 3.959709], [1.449247, 4.347747, 11.879143], [1.449247, 4.347747, 19.798577], [4.347747, 4.347753, 3.959726], [4.347747, 4.347753, 11.87916], [4.347747, 4.347753, 19.798594], [6e-06, 5.5e-05, 5.939576], [6e-06, 5.5e-05, 13.85901], [2.898494, 2.898555, 5.939576], [2.898494, 2.898555, 13.85901], [2.898494, 2.898555, 21.778444], [-0.0, -0.0, -0.0], [-0.0, -0.0, 7.919434], [-0.0, -0.0, 15.838868], [2.8985, 2.8985, 7.919434], [2.8985, 2.8985, 15.838868], [-0.0, -0.0, 3.959717], [-0.0, -0.0, 11.879151], [-0.0, -0.0, 19.798585], [2.8985, 2.8985, 3.959717], [2.8985, 2.8985, 11.879151], [2.8985, 2.8985, 19.798585], [2.898486, 5.796924, 1.979859], [2.898486, 5.796924, 9.899293], [2.898486, 5.796924, 17.818727], [1.4e-05, 2.898424, 1.979859], [1.4e-05, 2.898424, 9.899293], [1.4e-05, 2.898424, 17.818727], [2.898514, 7.6e-05, 5.939576], [2.898514, 7.6e-05, 13.85901], [5.796986, 2.898576, 5.939576], [5.796986, 2.898576, 13.85901], [5.796986, 2.898576, 21.778444], [1.340638, 1.557262, 23.466427], [1.340638, 1.557262, 31.511349], [1.340638, 1.557262, 39.556271], [4.195514, 1.300867, 24.078394], [4.195514, 1.300867, 32.123316], [4.195514, 1.300867, 40.168238], [4.195514, 1.300867, 0.28872], [1.601486, 4.496133, 23.500955], [1.601486, 4.496133, 31.545877], [1.601486, 4.496133, 39.590799], [4.456362, 4.239738, 24.112922], [4.456362, 4.239738, 32.157844], [4.456362, 4.239738, 40.202766], [4.456362, 4.239738, 0.323248], [0.410268, 0.053004, 25.800905], [0.410268, 0.053004, 33.845827], [0.410268, 0.053004, 41.890749], [2.504525, 2.957294, 25.800905], [2.504525, 2.957294, 33.845827], [2.504525, 2.957294, 41.890749], [1.340638, 1.557262, 28.135383], [1.340638, 1.557262, 36.180305], [1.340638, 1.557262, 44.225227], [4.195514, 1.300867, 27.523416], [4.195514, 1.300867, 35.568338], [4.195514, 1.300867, 43.61326], [1.601486, 4.496133, 28.100855], [1.601486, 4.496133, 36.145777], [1.601486, 4.496133, 44.190699], [4.456362, 4.239738, 27.488887], [4.456362, 4.239738, 35.533809], [4.456362, 4.239738, 43.578731], [5.386732, 5.743996, 21.778444], [5.386732, 5.743996, 29.823366], [5.386732, 5.743996, 37.868288], [5.386732, 5.743996, 45.91321], [3.292475, 2.839706, 29.823366], [3.292475, 2.839706, 37.868288], [3.292475, 2.839706, 45.91321], [-0.0, -0.0, 23.789674], [-0.0, -0.0, 31.834596], [-0.0, -0.0, 39.879518], [2.8985, 2.8985, 23.789674], [2.8985, 2.8985, 31.834596], [2.8985, 2.8985, 39.879518], [2.8985, 2.8985, -0.0], [-0.0, -0.0, 27.812135], [-0.0, -0.0, 35.857057], [-0.0, -0.0, 43.901979], [2.8985, 2.8985, 27.812135], [2.8985, 2.8985, 35.857057], [2.8985, 2.8985, 43.901979], [2.921634, 5.677256, 25.800905], [2.921634, 5.677256, 33.845827], [2.921634, 5.677256, 41.890749], [5.717113, 2.815745, 25.800905], [5.717113, 2.815745, 33.845827], [5.717113, 2.815745, 41.890749], [2.875366, 0.119744, 21.778444], [2.875366, 0.119744, 29.823366], [2.875366, 0.119744, 37.868288], [2.875366, 0.119744, 45.91321], [0.079887, 2.981255, 29.823366], [0.079887, 2.981255, 37.868288], [0.079887, 2.981255, 45.91321]]}, "structure_after_relaxing_A": {"symbols": ["O", "O", "O", "O", "O", "O", "O", "O", "O", "O", "O", "O", "O", "O", "O", "O", "O", "O", "O", "O", "O", "O", "O", "O", "O", "O", "O", "O", "O", "O", "O", "O", "O", "Nb", "Nb", "Nb", "Nb", "Nb", "Nb", "Nb", "Nb", "Nb", "Nb", "Nb", "K", "K", "K", "K", "K", "K", "K", "K", "K", "K", "K", "O", "O", "O", "O", "O", "O", "O", "O", "O", "O", "O", "O", "O", "O", "O", "O", "O", "O", "O", "O", "O", "O", "O", "O", "O", "O", "O", "O", "O", "O", "O", "O", "O", "O", "O", "O", "O", "O", "O", "Sn", "Sn", "Sn", "Sn", "Sn", "Sn", "Sn", "Sn", "Sn", "Sn", "Sn", "Sn", "Sn", "Sr", "Sr", "Sr", "Pb", "Pb", "Pb", "Sr", "Sr", "Sr", "Sr", "Pb", "Pb", "Pb"], "cell": [[5.797, 0.0, 0.0], [0.0, 5.797, 0.0], [0.0, 0.0, 47.92444]], "positions": [[1.430863, 1.408504, -0.19499], [1.449253, 1.449247, 7.919443], [1.413373, 1.414317, 15.830243], [4.347753, 1.449253, 7.919425], [4.314069, 1.482436, 15.853545], [1.437181, 4.402358, -0.198326], [1.449247, 4.347747, 7.919443], [1.413433, 4.380689, 15.831163], [4.347747, 4.347753, 7.919425], [4.313737, 4.31298, 15.854863], [5.849414, 5.805335, 1.968425], [5.796994, 5.796945, 9.899293], [5.786951, 5.796601, 17.82682], [2.794926, 2.89676, 2.031352], [2.898506, 2.898445, 9.899293], [2.803253, 2.894226, 17.807535], [1.413236, 1.415518, 3.998264], [1.449253, 1.449247, 11.879143], [1.445952, 1.387094, 19.888784], [4.321978, 1.482579, 3.950689], [4.347753, 1.449253, 11.87916], [4.306592, 1.461457, 19.735932], [1.413224, 4.390535, 3.994925], [1.449247, 4.347747, 11.879143], [1.444291, 4.399454, 19.878952], [4.321315, 4.321777, 3.948522], [4.347747, 4.347753, 11.87916], [4.302655, 4.336008, 19.730413], [-0.038675, 0.001288, 5.948654], [6e-06, 5.5e-05, 13.85901], [2.882286, 2.900718, 5.946692], [2.898494, 2.898555, 13.85901], [3.029101, 2.891808, 21.71707], [-0.040732, 0.027307, 0.017043], [0.0, 0.0, 7.919434], [0.199338, -0.000801, 15.839126], [2.8985, 2.8985, 7.919434], [3.093759, 2.897699, 15.843334], [0.201559, 0.004645, 3.982133], [0.0, 0.0, 11.879151], [0.175447, -0.003137, 19.805935], [3.099896, 2.901707, 3.950215], [2.8985, 2.8985, 11.879151], [3.100585, 2.900445, 19.787851], [2.944148, 5.805122, 1.993311], [2.898486, 5.796924, 9.899293], [2.996189, 5.797389, 17.793839], [0.058607, 2.913256, 1.977491], [1.4e-05, 2.898424, 9.899293], [0.108933, 2.895928, 17.81822], [2.954383, 0.001841, 5.967971], [2.898514, 7.6e-05, 13.85901], [5.846945, 2.901009, 5.969078], [5.796986, 2.898576, 13.85901], [5.852826, 2.908396, 21.825207], [1.47011, 1.427545, 23.554044], [1.340638, 1.557262, 31.511349], [1.33102, 1.564269, 39.566233], [4.258996, 1.330491, 23.953998], [4.195514, 1.300867, 32.123316], [4.182009, 1.286299, 40.165291], [4.381136, 1.419252, 0.031233], [1.610185, 4.476548, 23.568344], [1.601486, 4.496133, 31.545877], [1.606871, 4.498795, 39.601466], [4.410173, 4.286281, 24.000026], [4.456362, 4.239738, 32.157844], [4.463604, 4.230136, 40.206549], [4.378354, 4.395376, 0.045346], [0.367383, 0.038037, 25.805036], [0.410268, 0.053004, 33.845827], [0.39115, 0.045905, 41.886635], [2.535295, 2.938271, 25.800712], [2.504525, 2.957294, 33.845827], [2.516795, 2.956907, 41.89093], [1.315743, 1.579982, 28.11258], [1.340638, 1.557262, 36.180305], [1.292422, 1.598505, 44.193366], [4.177172, 1.283601, 27.522625], [4.195514, 1.300867, 35.568338], [4.148166, 1.244151, 43.687244], [1.613127, 4.508059, 28.087449], [1.601486, 4.496133, 36.145777], [1.651679, 4.540651, 44.148516], [4.480391, 4.212713, 27.487289], [4.456362, 4.239738, 35.533809], [4.51185, 4.178276, 43.652898], [5.554516, 5.776783, 21.709274], [5.386664, 5.743352, 29.822777], [5.386732, 5.743996, 37.868288], [5.531075, 5.735329, 45.923776], [3.288544, 2.834475, 29.822144], [3.292475, 2.839706, 37.868288], [3.214844, 2.872939, 45.9153], [0.041911, -0.016862, 23.782524], [0.0, 0.0, 31.834596], [-0.004279, -0.00154, 39.875371], [2.881573, 2.881653, 23.785039], [2.8985, 2.8985, 31.834596], [2.904261, 2.894808, 39.87739], [2.895529, 2.920807, 0.009935], [-0.007909, -0.001042, 27.810431], [0.0, 0.0, 35.857057], [0.014602, 0.00183, 43.895985], [2.904564, 2.901304, 27.808963], [2.8985, 2.8985, 35.857057], [2.879504, 2.885808, 43.904131], [2.910105, 5.705159, 25.739942], [2.921634, 5.677256, 33.845827], [2.919763, 5.662452, 41.904059], [5.737543, 2.825434, 25.774311], [5.717113, 2.815745, 33.845827], [5.743579, 2.815772, 41.896269], [2.972861, 0.027456, 21.852745], [2.87067, 0.126238, 29.814059], [2.875366, 0.119744, 37.868288], [2.89692, 0.071781, 45.955809], [0.077871, 2.984161, 29.811322], [0.079887, 2.981255, 37.868288], [-0.015941, 3.007456, 45.939988]]}}, "run_times": ["r²SCAN relaxation of a strained layer in the DFT code, 4 runs (20 atoms): 17 to 40 s each on 16 vCPUs (AMD EPYC).", "r²SCAN bands and permittivity of a strained layer in the DFT code (20 atoms): 121 s on 16 vCPUs (Intel Xeon).", "r²SCAN, HSE06, dielectric-dependent hybrid and spin–orbit levels of a strained layer in the DFT code, 2 runs (20 atoms): 139 to 211 s each on 16 vCPUs (Intel Xeon).", "r²SCAN bands and permittivity of a strained layer in the DFT code (20 atoms): 452 s on 16 vCPUs (Intel Xeon).", "r²SCAN relaxation of the superlattice (120 atoms): 277 s on 16 vCPUs (AMD EPYC)."]}